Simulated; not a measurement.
{"formula": "Ce3NdSm4N8", "space_group": "R-3m", "property": "band gap", "method": {"name": "HSE06, without phonons or spin–orbit coupling", "program": "our DFT code", "known_error": "In our tests HSE06 closed several narrow gaps, of up to 0.3 eV, and an optical one of 0.75 eV. A zero can also be false where the real crystal has a lower symmetry."}, "notes": ["The calculation keeps the crystal's symmetry, so it could miss a gap that needs orbitals or charges to order, or atoms to pair.", "The remaining notes are on the crystal's structure and ground state.", "Nd and Sm are calculated as trivalent, with their 4f electrons held in the core, so those moments and levels are left out. Their PAW files are pslibrary's, regenerated with an added f projector that was set by agreement with VASP.", "r²SCAN leaves the 4f electron of trivalent Ce at the Fermi level, which can make an insulator a metal. A partly filled 4f shell has several states in r²SCAN, and a calculation can end in one that is up to 0.1 eV per atom above the lowest.", "r²SCAN can give a metal moments that are too large, or that the real one lacks, and can choose the wrong order."], "caution": "Some of these results are doubtful; see the notes after them.", "values": {"band_gap_eV": 0.0}, "structure": {"cell": {"a": 7.169, "c": 17.566}, "sites": [["Ce", "9d", 0.5, 0, 0.5], ["Nd", "3b", 0, 0, 0.5], ["Sm", "3a", 0, 0, 0], ["Sm", "9e", 0.5, 0, 0], ["N", "6c", 0, 0, 0.2489], ["N", "18h", 0.1641, 0.8359, 0.0841]], "relaxed_in": "r²SCAN", "starting_structure": "a calculated one from the Alexandria database"}, "ground_state": {"method": "r²SCAN", "program": "our DFT code", "energy_above_hull_meV_per_atom": 3, "band_gap_eV": 0.0, "magnetic_order_without_the_4f_moments_of_Nd_and_Sm": "antiferromagnetic", "kind_of_order_is_decided_in_this_method": false}, "notes_on_the_results": {"notes": ["HSE06 loses the moments that r²SCAN has, so its result is for a state without any.", "The remaining notes are on the crystal's structure and ground state.", "The magnetic order is undecided, since the lowest states are too close to rank with confidence."]}, "run_times": {"this_property": ["Our DFT code, HSE06 single point with band energies (32 atoms, 32 k-points, bands at 4 k-points, spin-polarised): 40 min on 32 vCPUs (Intel Xeon).", "Our DFT code, PBEsol+U single point, 2 runs (32 atoms, 4 k-points, spin-polarised): 38 s to 6.0 min each on 4 vCPUs (Intel Xeon).", "Our DFT code, PBEsol+U search for the lowest filling of the orbitals (32 atoms, 4 k-points, spin-polarised, light settings): 18 min on 4 vCPUs (Intel Xeon).", "Our DFT code, HSE06 single point with band energies, with its SCF unconverged, 2 runs (32 atoms, 32 k-points, bands at 4 k-points, spin-polarised): 7.7 to 18 min each on 32 vCPUs (Intel Xeon).", "Together these used 37 vCPU-hours."]}}